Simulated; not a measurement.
{"film": "amorphous InGaZnO₄ (cooled at 3 K/ps)", "defect": "an oxygen vacancy", "method": "Plane-wave PAW DFT in VASP 6.6.1, with the potentials In_d, Ga_d_GW, Zn, O and H, at 450 eV, in a periodic amorphous cell of about 72 metal atoms, made self-consistent at the one k-point (¼, ¼, ¼). Each run begins with a rough one in PBEsol, which in a charged cell gives a BRMIX warning, as it starts from neutral atoms. Every run is a single point at a structure that r²SCAN relaxed in our DFT code, in a cell that a learned potential had quenched. A defect's structure is a minimum from a search about one site. It needn't be the lowest there, nor its charge the stable one. The cell has one defect for about 100 O, and a uniform background cancels any charge. Its O are matched to the perfect film's by the least movement, which also names any vacant site, and a distance from the defect is from the nearest of that site and its H. r²SCAN and LAK are meta-GGAs, and HSE06 is a screened hybrid. A hyperfine coupling, as ESR or ENDOR sees it, is between the cell's one unpaired electron and a nucleus, with the atoms at rest, scalar relativity and no spin–orbit coupling. It has an isotropic (Fermi contact) part and a dipolar one, and its principal values include both. The core's polarisation is included for O, and left out for the metals. The nuclear g-factors are 5.586 for ¹H, −0.758 for ¹⁷O, 1.231 for ¹¹⁵In, 1.344 for ⁶⁹Ga and 0.350 for ⁶⁷Zn, from PySCF's table. An atom's spin is that within its own sphere, so the atoms' spins add up to less than one, and H's small sphere holds only about 37% of a neutral H atom's. The spread is the share of the atoms over which the spin lies, by the participation ratio of their spins' sizes. The pattern's standard deviation is that in field of all the ESR lines together, resolved splittings included, from the couplings of all the cell's In, Ga and H, taken as those isotopes, over all directions, at a g of 2 and in a much greater field. It isn't one line's width, and where one nucleus gives most of it, ESR may see separate lines. In, Ga and Zn count as bonded to O within 2.65, 2.35 and 2.5 Å, and to H within 2.45, 2.2 and 2.25, and H to O within 1.3.", "film's_making": "The film is modelled by 8 cubic, periodic and stoichiometric cells of 168 atoms, with no surface and no hydrogen of their own. A learned potential cooled each from a melt, at 3 K/ps from 1,900 to 700 K, at no pressure. r²SCAN relaxed the cells to zero pressure, though a cube keeps a shear stress of about 1 GPa, and aged them: it put a vacancy (neutral, and +2) or a proton at each O, or a hydride beside each metal atom, relaxed, undid that and relaxed again, and kept any form that was over 0.04 eV lower with no O–O or metal–metal bond. A wider search can still find lower ones. A sputtered or ALD film isn't made so, and its structure may differ.", "known_errors": "Such a form is almost never the stable one, and many sites have none. Of about 2,100, 99% lay over the mean of the two neighbouring charges in HSE06, and a neutral H atom by 1.7 to 3.2 eV. In eight small radicals in r²SCAN, each element's largest principal values were on average within 3% of those of PySCF with all electrons. In another, whose spin lies in a p orbital of O, r²SCAN's isotropic part there was 50% too large, and HSE06's 4%. At a Zn with spin in its d shell, the core's term that is left out can exceed the isotropic coupling. In six defects' cells in r²SCAN, four k-points moved the largest isotropic coupling by at most 3%, though in three the gap closed, so a larger cell, which wasn't tried, might not hold the electron so. LAK's and HSE06's values are at r²SCAN's structure, and would differ at their own. No second code has repeated a film.", "lab_check": "Against the largest principal values at ten nuclei, of interstitial Zn in ZnSe, H in CaF₂, muonium in MgO and the radicals ZnH, GaO and InO, HSE06's median miss was 5%, with eight within 30%, which passes our bars of 15% and three quarters. r²SCAN's was 5%, and LAK's 6%. But the only Ga and In among them, in GaO and InO, were 46 and 68% too small in HSE06, 30 and 44% in r²SCAN, and 10 and 12% in LAK. We found no measured coupling of a vacancy, or in a film.", "series": "Hyperfine couplings: oxygen vacancies in amorphous InGaZnO₄ (cooled at 3 K/ps)", "cell": {"name": "cell 7, site 81, from a later search", "atoms_with_no_defect": "In24 Ga24 Zn24 O96", "side_Å": 12.9, "film's_density_g/cm³": 5.88}, "charge": "+1", "metals_about_the_vacant_site_in_the_perfect_film": "InGaZn2", "atoms_within_4_Å_of_the_defect_or_described_below,_by_their_numbers_in_this_cell,_xyz_in_Å": "the vacant site: 0.00 0.00 0.00; Ga 29: -0.75 -1.07 -1.29; Zn 69: -1.30 0.54 1.25; O 160: -0.77 -1.27 1.78; In 21: 1.17 -1.79 1.31; O 90: -0.97 2.41 0.30; O 164: 0.44 -2.51 -0.67; Zn 59: 0.87 2.64 -0.20; O 139: -0.07 -0.33 -2.89; O 116: 2.03 2.08 1.32; O 134: 2.89 -0.79 1.24; O 109: -2.59 -1.19 -1.61; O 156: 1.55 2.20 -1.90; O 155: -3.30 0.30 1.17; O 105: -1.39 1.82 2.78; Ga 26: 1.03 1.11 -3.29; Ga 27: 3.14 0.79 1.99; O 77: -3.09 1.59 -1.60; Zn 58: -2.29 -2.50 1.90; Ga 41: -2.58 2.94 -0.53; In 15: -0.83 -1.19 -4.71; In 11: -0.30 -4.47 -0.01", "about_this_form": ["In r²SCAN this form's highest filled level lies over the conduction edge or within 0.6 eV of it, so in a larger cell the band may take its electrons."], "electrons": "one more than O²⁻, OH⁻, H⁻ and H₂ need", "spin's_spread": {"r²SCAN": 0.041, "LAK": 0.04, "HSE06": 0.035}, "atom_with_the_most_spin_in_its_sphere": {"r²SCAN": "Ga 29", "LAK": "Ga 29", "HSE06": "Ga 29"}, "nuclei,_which_are_any_H_and_the_atoms_with_the_most_spin_or_contact_density": [{"nucleus": "⁶⁹Ga of atom 29", "neighbours": "O at 1.87, 1.88 and 1.97 Å; nearest metal Zn at 3.06 Å", "from_the_defect_Å": 1.84, "in_the_perfect_film": "O at 1.85, 1.86, 1.87 and 1.95 Å; nearest metal In at 3.17 Å", "moved_from_there_Å": 0.12, "spin_in_s,_p_and_d": {"r²SCAN": "0.123 0.084 0.007", "LAK": "0.127 0.084 0.006", "HSE06": "0.133 0.087 0.010"}, "isotropic_coupling_MHz": {"r²SCAN": 2435, "LAK": 2537, "HSE06": 2596}, "principal_values_MHz": {"r²SCAN": [2380, 2381, 2544], "LAK": [2476, 2477, 2657], "HSE06": [2537, 2539, 2712]}}, {"nucleus": "¹⁷O of atom 160", "neighbours_(and_how_many_O_each_metal_has)": "Zn at 1.95 Å (4 O), Zn at 1.96 Å (4 O), In at 2.07 Å (4 O)", "from_the_defect_Å": 2.32, "in_the_perfect_film": "Zn at 1.90 Å (4 O), Zn at 1.96 Å (4 O), In at 2.09 Å (5 O)", "moved_from_there_Å": 0.49, "spin_in_s,_p_and_d": {"r²SCAN": "0.009 0.066 0.000", "LAK": "0.009 0.067 0.000", "HSE06": "0.009 0.062 0.000"}, "isotropic_coupling_MHz": {"r²SCAN": -78, "LAK": -81, "HSE06": -80}, "principal_values_MHz": {"r²SCAN": [-64, -65, -105], "LAK": [-68, -69, -106], "HSE06": [-66, -67, -107]}}, {"nucleus": "¹⁷O of atom 164", "neighbours_(and_how_many_O_each_metal_has)": "Ga at 1.97 Å (3 O), In at 2.20 Å (5 O), In at 2.23 Å (4 O), In at 2.37 Å (6 O)", "from_the_defect_Å": 2.64, "in_the_perfect_film": "Ga at 1.95 Å (4 O), In at 2.16 Å (5 O), In at 2.25 Å (5 O), In at 2.34 Å (6 O)", "moved_from_there_Å": 0.11, "spin_in_s,_p_and_d": {"r²SCAN": "0.010 0.041 0.000", "LAK": "0.010 0.046 0.000", "HSE06": "0.011 0.041 0.000"}, "isotropic_coupling_MHz": {"r²SCAN": -91, "LAK": -91, "HSE06": -98}, "principal_values_MHz": {"r²SCAN": [-82, -83, -108], "LAK": [-82, -83, -108], "HSE06": [-89, -90, -116]}}, {"nucleus": "⁶⁷Zn of atom 69", "neighbours": "O at 1.95, 2.00, 2.02 and 2.12 Å; nearest metal Zn at 2.80 Å", "from_the_defect_Å": 1.88, "in_the_perfect_film": "O at 1.96, 1.96, 1.99 and 2.01 Å; nearest metal Zn at 2.76 Å", "moved_from_there_Å": 0.44, "spin_in_s,_p_and_d": {"r²SCAN": "0.009 0.008 0.011", "LAK": "0.008 0.007 0.011", "HSE06": "0.011 0.009 0.010"}, "isotropic_coupling_MHz": {"r²SCAN": 42.4, "LAK": 35.5, "HSE06": 46.2}, "principal_values_MHz": {"r²SCAN": [38.2, 41.5, 47.4], "LAK": [31.0, 34.3, 41.0], "HSE06": [42.0, 45.0, 51.5]}}, {"nucleus": "¹¹⁵In of atom 15", "neighbours": "O at 2.05, 2.08, 2.16, 2.19 and 2.29 Å; nearest metal In at 3.14 Å", "from_the_defect_Å": 4.93, "in_the_perfect_film": "O at 2.04, 2.06, 2.13, 2.20 and 2.31 Å; nearest metal In at 3.14 Å", "moved_from_there_Å": 0.05, "spin_in_s,_p_and_d": {"r²SCAN": "0.006 0.003 0.000", "LAK": "0.006 0.003 0.000", "HSE06": "0.006 0.003 0.000"}, "isotropic_coupling_MHz": {"r²SCAN": 194, "LAK": 162, "HSE06": 168}, "principal_values_MHz": {"r²SCAN": [190, 191, 200], "LAK": [159, 159, 169], "HSE06": [165, 165, 175]}}, {"nucleus": "¹¹⁵In of atom 11", "neighbours": "O at 2.07, 2.10, 2.18, 2.20 and 2.21 Å; nearest metal Zn at 2.98 Å", "from_the_defect_Å": 4.49, "in_the_perfect_film": "O at 2.07, 2.10, 2.15, 2.16 and 2.21 Å; nearest metal Zn at 2.98 Å", "moved_from_there_Å": 0.06, "spin_in_s,_p_and_d": {"r²SCAN": "0.005 0.002 0.001", "LAK": "0.005 0.002 0.001", "HSE06": "0.005 0.003 0.001"}, "isotropic_coupling_MHz": {"r²SCAN": 167, "LAK": 137, "HSE06": 151}, "principal_values_MHz": {"r²SCAN": [164, 165, 173], "LAK": [134, 134, 143], "HSE06": [147, 147, 157]}}], "ESR_pattern's_standard_deviation_mT": {"whole": {"r²SCAN": 102.0, "LAK": 104.3, "HSE06": 107.1}, "without_the_nucleus_that_adds_most": {"r²SCAN": 30.7, "LAK": 24.7, "HSE06": 26.8}}, "run_times": ["r²SCAN single point with spin, and hyperfine couplings, in VASP (167 atoms): 3,213 s on 16 vCPUs (AMD EPYC).", "LAK single point with spin, and hyperfine couplings, in VASP (167 atoms): 2,267 s on 16 vCPUs (AMD EPYC).", "HSE06 single point with spin, and hyperfine couplings, in VASP (167 atoms): 4,399 s on 32 vCPUs (Intel Xeon)."]}